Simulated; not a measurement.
{"formula": "La5PdCu2", "space_group": "I4/mcm", "property": "Bader charges", "method": {"name": "r²SCAN, with Bader's analysis of the density", "program": "our DFT code", "known_error": "In our tests on over 100 crystals, our DFT code's and VASP's mean charges of an element differed by 0.01 e in the median, and by about 0.3 e at most, in perchlorates, where our DFT code's match a calculation with all the electrons."}, "notes": ["A Bader charge is not an oxidation state: in a salt it's usually smaller, and in an alloy it also counts how the atoms share the space.", "Our own script averages the atoms' charges, and gives any maximum of the density on a bond between two like atoms of a non-metal or metalloid to those atoms.", "Electrons between the atoms, as in an electride, count as an atom's unless the density has a maximum there."], "caution": "The crystal's structure or ground state is in some doubt; see the notes after the results.", "structure": {"cell": {"a": 7.39, "c": 16.239}, "sites": [["La", "4c", 0, 0, 0], ["La", "16l", 0.1699, 0.6699, 0.1494], ["Pd", "4a", 0, 0, 0.25], ["Cu", "8h", 0.3834, 0.8834, 0]], "relaxed_in": "r²SCAN", "starting_structure": "a calculated one from the Alexandria database"}, "values": {"mean_charges_e": {"La": 0.89, "Pd": -1.94, "Cu": -1.27}, "mean_basin_volumes_Å3": {"La": 27.9, "Pd": 33.4, "Cu": 24.4}}, "ground_state": {"method": "r²SCAN", "program": "our DFT code", "energy_above_hull_meV_per_atom": 54, "magnetic_order": "ferromagnetic", "kind_of_order_is_decided_in_this_method": false}, "notes_on_the_results": {"notes": ["The remaining notes are on the crystal's structure and ground state.", "The magnetic order is undecided, since the lowest states are too close to rank with confidence. DFT often gives a metal weak moments that the real one lacks, so this one's may not be real."]}, "run_times": {"this_property": ["Our DFT code, r²SCAN single point with Bader charges (16 atoms, 200 k-points, spin-polarised): 54 s on 16 vCPUs (AMD EPYC)."]}}